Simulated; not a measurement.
{"formula": "HgMn5Cl12", "space_group": "C2/m", "property": "magnetic ordering temperature, exchange couplings and magnons", "method": {"name": "r²SCAN+U+rVV10 (U = 1.7 eV on Mn) fit to collinear orders' energies, with a classical Monte Carlo", "program": "The DFT code and UppASD 6.0.2", "known_error": "On oxides and fluorides with a U it was mostly too low, and came within a quarter of the measured ordering temperature for 7 of 9 in our first test but only 1 of 11 in a second, where it gave 0.1 to 2 times the measured one, and it was far too high for a ferromagnetic iodide."}, "notes": ["These values belong to the calculated collinear order, which may well not be the real one, and another order would have others.", "The couplings are from the energies of collinear orders, with the relaxed crystal held. 36 runs were made, in cells of up to 36 atoms. The k-meshes have 12 to 24 points.", "In a ferrimagnet the Curie–Weiss temperature describes only the susceptibility far above the transition, and says little about the transition itself.", "The Curie–Weiss temperature is much rougher than an ordering temperature, and can have the wrong sign where couplings compete.", "A coupling's neighbours are the number of such pairs that an atom of its first site has, on average.", "With the same couplings, quantum spins S would have mean-field and Curie–Weiss temperatures (S + 1)/S times as large as these classical ones.", "With a U the couplings and magnons may still be too strong. Classical spins order too low, which can hide that in the temperature.", "An element's sites are numbered as they come in the structure.", "The values leave out spin–orbit coupling.", "The remaining notes are on the crystal's structure and ground state.", "In our tests on five chlorides and bromides, the gap in r²SCAN with a U was up to 1.5 eV too narrow.", "r²SCAN+U+rVV10 can choose the wrong magnetic order, or give one to a crystal that really has none."], "caution": "Some of these results are doubtful; see the notes after them.", "values": {"curie_temperature_K": 8.8, "mean_field_temperature_K": 17, "curie_weiss_temperature_K": 14, "model_keeps_the_order": true, "magnon_bandwidth_meV": 3.3, "mean_spins_with_what_they_induce_μB": {"Mn1": 5.0, "Mn2": 5.0, "Mn3": 5.0}, "chief_couplings": [{"pair": "Mn1–Mn3", "distance_Å": 3.73, "neighbours": 4, "spins": "parallel", "J_meV": 0.86}, {"pair": "Mn1–Mn3", "distance_Å": 3.73, "neighbours": 2, "spins": "parallel", "J_meV": 0.83}, {"pair": "Mn1–Mn3", "distance_Å": 7.45, "neighbours": 4, "spins": "parallel", "J_meV": -0.23}, {"pair": "Mn2–Mn2", "distance_Å": 3.73, "neighbours": 1, "spins": "parallel", "J_meV": 1.46}, {"pair": "Mn2–Mn2", "distance_Å": 3.73, "neighbours": 2, "spins": "parallel", "J_meV": 1.37}, {"pair": "Mn2–Mn2", "distance_Å": 7.45, "neighbours": 2, "spins": "parallel", "J_meV": -0.17}, {"pair": "Mn3–Mn3", "distance_Å": 3.73, "neighbours": 1, "spins": "parallel", "J_meV": 0.84}, {"pair": "Mn3–Mn3", "distance_Å": 3.73, "neighbours": 2, "spins": "parallel", "J_meV": 0.8}, {"pair": "Mn3–Mn3", "distance_Å": 7.45, "neighbours": 2, "spins": "parallel", "J_meV": -0.22}, {"pair": "Mn1–Mn2", "distance_Å": 6.2, "neighbours": 4, "spins": "opposed", "J_meV": -0.06}, {"pair": "Mn2–Mn3", "distance_Å": 6.2, "neighbours": 2, "spins": "opposed", "J_meV": -0.1}, {"pair": "Mn2–Mn3", "distance_Å": 6.2, "neighbours": 2, "spins": "opposed", "J_meV": -0.05}]}, "structure": {"cell": {"a": 6.452, "b": 11.177, "c": 11.825, "beta": 79.53}, "sites": [["Hg", "2a", 0, 0, 0], ["Mn", "2d", 0, 0.5, 0.5], ["Mn", "4g", 0, 0.3333, 0], ["Mn", "4h", 0, 0.1667, 0.5], ["Cl", "4i", 0.2057, 0, 0.3816], ["Cl", "4i", 0.3905, 0, 0.8767], ["Cl", "8j", 0.2063, 0.3335, 0.3818], ["Cl", "8j", 0.1336, 0.1747, 0.1233]], "relaxed_in": "r²SCAN+U+rVV10 (U = 1.7 eV on Mn)", "starting_structure": "a calculated one from the Alexandria database"}, "ground_state": {"method": "r²SCAN+U+rVV10", "program": "dft", "energy_above_hull_meV_per_atom": 9, "magnetic_order": "ferrimagnetic", "kind_of_order_is_decided_in_this_method": false}, "notes_on_the_results": {"notes": ["They are fitted to E = −Σ J e·e over pairs of unit vectors, so a positive J favours parallel spins. There are 21 couplings, out to 7.5 Å, which take in those of longer bonds. Of the couplings, 9 are too small to tell from none, and taken as none. The fit has no separate term for 3 bonds within that reach, the shortest at 7.45 Å, so their couplings are either missing or taken in by others. The fit misses the energies by 0.07 meV per spin, where those energies span 3.5 meV per spin. So large a misfit could hide weak couplings that matter, so the results are rough.", "All of one atom's couplings add up to: Mn1 +4.39, Mn2 +4.28, Mn3 +4.37 meV. In such a sum each counts as positive where it favours this order. In the model, parallel spins lie 0.33 meV per spin above this order, with the structure held.", "In the model this order is stable against every small turn, so no spiral, canting or other order lies lower.", "The magnons are from linear spin-wave theory without anisotropy, and the long waves' energy doesn't go as the square of their wavevector, so no stiffness is given for them.", "The remaining notes are on the crystal's structure and ground state.", "The magnetic order is undecided, since the lowest states are too close to rank with confidence."]}, "run_times": {"this_property": ["r²SCAN+U+rVV10 single point, 36 runs (spin-polarised): from 5 s (18 atoms, 24 k-points) to 50 s (36 atoms, 12 k-points) on 16 vCPUs, summing to 13 min.", "UppASD, classical Heisenberg Monte Carlo temperature scan with the model's ground state and spin waves (5 spins and 32 couplings per cell, supercells of some thousands of spins): 15 s on 16 vCPUs (Intel Xeon).", "Together these used 3.5 vCPU-hours."]}}